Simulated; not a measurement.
{"formula": "Na3CrN3", "space_group": "Cmc2_1", "property": "refractive index and optical absorption", "method": {"name": "r²SCAN by independent particles, moved to HSE06's gap, without excitons, local fields, phonons or spin–orbit coupling", "program": "dft", "known_error": "In our tests on 54 crystals with direct gaps over 1.2 eV, it missed the refractive index measured below the gap by 3% on average, while Abbe numbers were about a quarter too high, and absorption near the edge was often only half the measured."}, "notes": ["The onsets share the error of HSE06's gap. In our tests on eight compounds of Cr, Fe, Co or Ni without moments, HSE06's gap was always wider than the measured one, by 0.5 to 2.3 eV, about as much as it lay above plain r²SCAN's.", "Coordinates of k are in the reciprocal axes of the conventional cell."], "structure": {"cell": {"a": 10.545, "b": 6.221, "c": 5.848}, "sites": [["Na", "4a", 0, 0.1404, 0], ["Na", "8b", 0.2288, 0.4842, 0.206], ["Cr", "4a", 0, 0.3371, 0.4701], ["N", "4a", 0, 0.4637, 0.7561], ["N", "8b", 0.1318, 0.1881, 0.4428]], "relaxed_in": "r²SCAN", "starting_structure": "a guess, made by putting other elements into another crystal's structure, and relaxing or resizing it with learned potentials"}, "values": {"refractive_index_at_long_wavelengths": 2.57, "electronic_permittivity": 6.61, "refractive_index_at_589_nm": 3.04, "refractive_index_at_589_nm_by_polarisation": {"along a": 2.72, "along b": 2.87, "along c": 3.53}, "birefringence_at_long_wavelengths": 0.387, "birefringence_at_589_nm": 0.813, "abbe_number": null, "onset_of_direct_absorption_at_1_per_μm_eV": 1.66, "onset_above_band_gap_eV": 0.29, "onset_of_direct_absorption_at_10_per_μm_eV": 1.73, "direct_absorption_at_589_nm_per_μm": 23, "efficiency_of_an_ideal_solar_cell_0.5_μm_thick_by_direct_absorption_percent": 24.0}, "ground_state": {"method": "r²SCAN", "program": "dft", "energy_above_hull_meV_per_atom": 0, "magnetic_order": "none"}, "notes_on_the_results": {"notes": ["Every transition is moved up by 0.66 eV, which makes the least direct gap 1.57 eV, as in HSE06. The band gap in HSE06 is 1.37 eV, and without phonons nothing is absorbed between the two.", "The transition across r²SCAN's least direct gap, at a point near k = (0, 0.4, 0), is weak: its Kane energy 2|p|²/m is 0.02 eV, as a mean over polarisations (0.05 along a, 0.00 along b and 0.00 along c). The first transition at that point whose mean Kane energy is 1 eV or more lies 0.48 eV higher.", "Some polarisation reaches 1 per μm at 1.60 eV, and at 2.48 eV all of them do, a spread of 0.88 eV. By axis, it is first reached at 1.60 eV along a, 2.48 eV along b and 1.66 eV along c.", "Up to 9 eV, the mean ε₂, smoothed by 0.1 eV, has peaks of 6.0 at 2.0 eV, 8.3 at 2.9 eV, 5.3 at 4.2 eV and 6.3 at 7.2 eV.", "Light of 589 nm lies above the direct gap, so the index there is the real part of a complex one, which we haven't tested and which can change fast with the wavelength. The mean index doesn't rise from 656 nm to 486, where it is 3.11 and 2.84, so it has no Abbe number.", "The mean indices, the absorption, its onsets and the efficiency are from n and k averaged over the three principal polarisations, whose permittivities are the eigenvalues of the complex tensor. The electronic permittivity is the mean of those eigenvalues in the static limit, and so needn't be the mean index squared. At 589 nm the three polarisations have indices of 2.72, 2.87 and 3.53, and coefficients 4πk/λ of 3.3, 0.87 and 64 per μm. Where the polarisations differ much, a real film or powder can be far from their mean, depending on its grains' size and orientation.", "Sunlight (AM1.5G) offers 34.0 mA/cm² above the band gap of 1.37 eV, of which a film 500 nm thick on a mirror, with no reflection at its front, absorbs 24.5 by direct transitions. With only the radiative loss of a perfect absorber with that gap, a film's efficiency would be 24.0%.", "The remaining notes are on the crystal's structure and ground state.", "At its size, the gap in r²SCAN is typically 20 to 40% too narrow, by our tests, and can be under half the real one."]}, "run_times": {"this_property": ["HSE06 single point with band energies (14 atoms, 105 k-points, bands at 10 k-points): 44 s on 16 vCPUs (AMD EPYC).", "r²SCAN single point with independent-particle optics (14 atoms, 180 k-points, 45-point k-mesh for the optics, 108 bands, k·p interpolation between the k-points): 31 s on 4 vCPUs (AMD EPYC).", "r²SCAN single point with independent-particle optics (14 atoms, 180 k-points, 1 k-point for the optics, 29 empty bands): 20 s on 4 vCPUs (AMD EPYC).", "Together these used 15 vCPU-minutes."]}}